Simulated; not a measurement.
{"formula": "ZrRhIn", "space_group": "Pnma", "property": "electric field gradients and quadrupole couplings", "method": {"name": "r²SCAN", "program": "dft", "known_error": "In our tests on 74 crystals, 83 quadrupole couplings of various elements lay typically 10% from the measured ones, and within 25% four times in five, though small ones can be far off."}, "notes": ["The gradients are for atoms at rest. Vzz is the tensor's principal value of largest size. A coupling is the size of eQVzz/h, for the isotope's tabulated quadrupole moment Q (Stone, IAEA, INDC(NDS)-0833, 2021).", "Spin–orbit coupling is left out, which can move the gradients at and beside In. In our tests it moved some heavy elements' by next to nothing, and Bi's in Bi₂Se₃ by over half."], "caution": "Some of these results are doubtful; see the notes after them.", "values": {"sites": {"Zr": {"Vzz_1e21_V_per_m2": 4.23, "asymmetry": 0.07, "isotope": "91Zr", "quadrupole_coupling_size_MHz": 18.0, "highest_NQR_line_MHz": 5.39}, "Rh": {"Vzz_1e21_V_per_m2": 12.4, "asymmetry": 0.36}, "In": {"Vzz_1e21_V_per_m2": 9.41, "asymmetry": 0.86, "Vzz_axis": "at 58° to its shortest bond (to Rh)", "isotope": "115In", "quadrupole_coupling_size_MHz": 176, "highest_NQR_line_MHz": 27.4}}}, "structure": {"cell": {"a": 6.61, "b": 4.462, "c": 7.875}, "sites": [["Zr", "4c", 0.0178, 0.25, 0.1737], ["Rh", "4c", 0.2242, 0.25, 0.8986], ["In", "4c", 0.1427, 0.25, 0.5672]], "relaxed_in": "r²SCAN", "starting_structure": "a calculated one from the Alexandria database"}, "ground_state": {"method": "r²SCAN", "program": "dft", "energy_above_hull_meV_per_atom": 50, "magnetic_order": "none"}, "notes_on_the_results": {"notes": ["By Löwdin's projections, In's p orbital along the axis of Vzz holds 0.74 electrons, and the two across it 0.85 each on average. These counts move charge from anions to cations, so they compare only between sites with like neighbours, and to about 0.03 electron. In our tests an imbalance of under 0.2 electron followed the gradient poorly.", "At Zr and Rh, a coarser mesh of k-points may change the gradient by up to a quarter, or by 0.04 × 10²¹ V/m² where it is small.", "Where the asymmetry is near 1, Vzz's sign and axis say little.", "The remaining notes are on the crystal's structure and ground state.", "Another structure of this formula, one built by analogy with a form of ZrRhGa, in space group P-62m, lies 22 meV per atom below the crystal."]}, "run_times": {"this_property": ["r²SCAN single point with electric field gradients, 2 runs (12 atoms): 14 s (400 k-points) and 30 s (840 k-points) on 16 vCPUs (Intel Xeon).", "r²SCAN single point (12 atoms, 400 k-points): 24 s on 16 vCPUs (Intel Xeon).", "Together these used 18 vCPU-minutes."]}}